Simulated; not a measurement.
{"formula": "Sr(NO2)2·H2O", "space_group": "P2_1", "property": "surface energy and band edges", "of": {"face": "(0 0 1)", "termination": "half a plane of N2O2, with O at 0.41 Å beneath it as cut"}, "method": {"name": "r²SCAN on a slab", "program": "dft"}, "notes": ["The cut leaves half of one plane on each side, and a face that ends in a whole plane can have very different values.", "The cut breaks 10.0 Sr–O (2.58 to 2.83 Å) and 5.0 N–O (1.26 Å) bonds per nm², for the two new faces together.", "The slab is bare and stoichiometric. A learned potential (PET-OMat) chose its cut and starting positions, from which r²SCAN relaxed it.", "The remaining notes are on the crystal's structure and ground state.", "The gap in r²SCAN is typically 20 to 30% too narrow, by our tests."], "caution": "Some of these results are doubtful; see the notes after them.", "structure": {"cell": {"a": 4.488, "b": 8.905, "c": 12.54, "beta": 99.05}, "sites": [["Sr", "2a", 0.0706, 0, 0.4301], ["Sr", "2a", 0.1216, 0.7769, 0.0786], ["N", "2a", -0.0054, 0.6831, 0.8099], ["N", "2a", 0.422, 0.3786, 0.7653], ["N", "2a", 0.4719, 0.0145, 0.0027], ["N", "2a", 0.4735, 0.7614, 0.4828], ["H", "2a", 0.0896, 0.5695, 0.2823], ["H", "2a", 0.151, 0.8845, 0.672], ["H", "2a", 0.1525, 0.4698, 0.1905], ["H", "2a", 0.3999, 0.0093, 0.6843], ["O", "2a", 0.0017, 0.7113, 0.7122], ["O", "2a", 0.0293, 0.7962, 0.8705], ["O", "2a", 0.1455, 0.3467, 0.7573], ["O", "2a", 0.205, 0.9815, 0.6427], ["O", "2a", 0.2251, 0.5622, 0.2286], ["O", "2a", 0.246, 0.2766, 0.5094], ["O", "2a", 0.2526, 0.4932, 0.9955], ["O", "2a", 0.3797, 0.1393, 0.9633], ["O", "2a", 0.3914, 0.6323, 0.5054], ["O", "2a", 0.4873, 0.4603, 0.6919]], "relaxed_in": "r²SCAN", "starting_structure": "a calculated one from the Materials Project", "slab": {"atoms": 40, "thickness_A": 12.4, "surface_cell": {"a": 4.49, "b": 8.91, "gamma": 90.0}}}, "values": {"surface_energy_J_per_m2": null, "ionisation_energy_eV": null, "electron_affinity_eV": null}, "ground_state": {"method": "r²SCAN", "program": "dft", "energy_above_hull_meV_per_atom": 103, "magnetic_order": "none"}, "notes_on_the_results": {"notes": ["More than 3.5 Å below the face, neighbouring atoms move 0.5 Å against each other as the slab relaxes, so it may no longer be a piece of this crystal. So its figures are unreliable, and none is given as a value."], "on_the_method": {"known_error": "None applies, since it gives no value."}}, "run_times": {"this_property": ["The learned potential PET-OMat, first guess at the structure, which DFT may not use (40 atoms): 22 s on 4 vCPUs (AMD EPYC).", "The learned potential PET-OMat, screening and relaxations of candidate slabs, 5 runs (at most 128 atoms): from 3.2 min (1 face) to 23 min (13 faces) on 16 vCPUs, summing to 43 min.", "r²SCAN relaxation in a fixed cell, 5 runs (cell with vacuum): from 37 s (40 atoms, 8 k-points, 14 steps) to 3.5 min (200 atoms, 4 k-points, 8 steps) on 16 vCPUs, summing to 9.9 min.", "r²SCAN single point, 12 runs: from 8 s (40 atoms, 30 k-points) to 1.9 min (200 atoms, 6 k-points, cell with vacuum) on 16 vCPUs (AMD EPYC), summing to 9.2 min.", "r²SCAN single point with band energies, 2 runs (200 atoms, 6 k-points, bands at 14 k-points, cell with vacuum): 3.4 to 4.1 min each on 16 vCPUs (AMD EPYC).", "r²SCAN single point with band energies, 2 runs (40 atoms, 20 k-points, bands at 1 k-point): 31 s each on 4 vCPUs (AMD EPYC).", "HSE06 single point with band energies (40 atoms, 20 k-points, bands at 2 k-points): 61 s on 16 vCPUs (AMD EPYC).", "HSE06 single point (120 atoms, 2 k-points, cell with vacuum): 1.9 min on 16 vCPUs (AMD EPYC).", "Together these used 19 vCPU-hours.", "These runs were for 5 cuts of its faces together."]}}